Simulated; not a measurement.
{"formula": "Ba3GeSe4", "space_group": "Pmn2_1", "property": "spin–orbit splittings at the band edges", "method": {"name": "r²SCAN with spin–orbit coupling", "program": "dft", "known_error": "In our tests on 11 semiconductors with no atom heavier than tellurium, r²SCAN's split-off energies were typically 5% under the measured ones (in Carrier and Wei, arXiv:cond-mat/0403409), while its gaps are usually too narrow, and its spin splittings have had only one test against measurement (Sakano et al., arXiv:1205.3005)."}, "notes": ["The bands, and so the gap, were made self-consistent with spin–orbit coupling, with no atom moved.", "Coordinates of k are in the reciprocal axes of the conventional cell.", "The remaining notes are on the crystal's structure and ground state.", "The gap in r²SCAN+rVV10 is typically 20 to 30% too narrow, by our tests."], "structure": {"cell": {"a": 12.84, "b": 6.528, "c": 6.527}, "sites": [["Ba", "2a", 0, 0.2437, 0], ["Ba", "4b", 0.25, 0.2484, 0.4942], ["Ge", "2a", 0, 0.7837, 0.4587], ["Se", "2a", 0, 0.1672, 0.4966], ["Se", "2a", 0, 0.7482, 0.0749], ["Se", "4b", 0.244, 0.7489, 0.4927]], "relaxed_in": "r²SCAN+rVV10", "starting_structure": "a calculated one from the Alexandria database"}, "values": {"r²SCAN_gap_without_the_coupling_eV": 2.31, "r²SCAN_gap_with_the_coupling_eV": 2.29, "valence_top_at": "zone-boundary point k = (0.5, 0.5, 0.5)", "conduction_bottom_at": "zone-boundary point k = (0.5, 0.5, 0.5)", "valence_spin_splitting_meV": 0, "conduction_spin_splitting_meV": 0, "conduction_spin_splitting_coefficient_α_eV_Å": 0.13}, "ground_state": {"method": "r²SCAN+rVV10", "program": "dft", "energy_above_hull_meV_per_atom": 90, "magnetic_order": "none"}, "notes_on_the_results": {"notes": ["Without the coupling, neither edge is a threefold level that lies clear of the other bands, so no split-off energy is given.", "Spins at the valence edge: the band's two branches lie within 1 meV of each other. At the zone-boundary point k = (0.5, 0.5, 0.5) the level is fourfold, or nearly, so no one linear coefficient describes it.", "Spins at the conduction edge: the band's two branches lie within 1 meV of each other. Near the zone-boundary point k = (0.5, 0.5, 0.5) they part by 2αk, with a linear coefficient α of 0.13 eV Å along [0 0 1] and next to nothing across it. The two branches carry next to no spin."]}, "run_times": {"this_property": ["r²SCAN single point, 2 runs (16 atoms): 17 s (18 k-points) and 31 s (64 k-points) on 4 vCPUs (AMD EPYC).", "r²SCAN single point with band energies, 2 runs (16 atoms, 18 k-points): 11 s (bands at 25 k-points) and 20 s (bands at 48 k-points) on 16 vCPUs (AMD EPYC).", "r²SCAN+SOC single point with band energies (16 atoms, 18 k-points, with a search for the band edges over many further k-points): 2.4 min on 16 vCPUs (AMD EPYC).", "Together these used 50 vCPU-minutes."]}}